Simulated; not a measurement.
{"formula": "BaHg2F6", "space_group": "P-31m", "property": "refractive index and optical absorption", "method": {"name": "r²SCAN by independent particles, moved to HSE06's gap, without excitons, local fields, phonons or spin–orbit coupling", "program": "dft", "known_error": "In our tests on 54 crystals with direct gaps over 1.2 eV, it missed the refractive index measured below the gap by 3% on average, while Abbe numbers were about a quarter too high, and absorption near the edge was often only half the measured."}, "notes": ["If p, d or f levels of Hg form a band edge, spin–orbit coupling mixes them, which can brighten a weak or forbidden transition, though not one that parity forbids, and can shrink the spread between polarisations.", "The onsets rest on HSE06's gap, which is too narrow in such halides, and leave out excitons, which lower a real edge and so take back part of that error. In our tests on five, that gap lay from 1.5 eV under the measured edge of absorption to 0.3 above it.", "The remaining notes are on the crystal's structure and ground state.", "The gap of a halide in r²SCAN is typically 25 to 35% too narrow, by our tests.", "With spin–orbit coupling a gap in r²SCAN is usually too narrow, so it needn't be nearer the real one than the gap without."], "caution": "Some of these results are doubtful; see the notes after them.", "values": {"refractive_index_at_long_wavelengths": 1.57, "electronic_permittivity": 2.45, "refractive_index_at_589_nm": 1.58, "refractive_index_at_589_nm_by_polarisation": {"across c": 1.6, "along c": 1.56}, "birefringence_at_long_wavelengths": 0.032, "birefringence_at_589_nm": 0.035, "abbe_number": 45, "onset_of_direct_absorption_at_1_per_μm_eV": 4.8, "onset_above_band_gap_eV": 0.66, "onset_of_direct_absorption_at_10_per_μm_eV": 6.21, "direct_absorption_at_589_nm_per_μm": 0, "efficiency_of_an_ideal_solar_cell_0.5_μm_thick_by_direct_absorption_percent": 0.0}, "structure": {"cell": {"a": 6.069, "c": 5.43}, "sites": [["Ba", "1a", 0, 0, 0], ["Hg", "2d", "1/3", "2/3", 0.5], ["F", "6k", 0.3507, 0, 0.2789]], "relaxed_in": "r²SCAN", "starting_structure": "a calculated one from the Alexandria database"}, "ground_state": {"method": "r²SCAN", "program": "dft", "energy_above_hull_meV_per_atom": 75, "magnetic_order": "none"}, "notes_on_the_results": {"notes": ["Every transition is moved up by 1.35 eV, which makes the least direct gap 4.41 eV, as in HSE06. The band gap in HSE06 is 4.14 eV, and without phonons nothing is absorbed between the two.", "The transition across r²SCAN's least direct gap, at Γ, is forbidden or nearly so: its Kane energy 2|p|²/m is under 0.01 eV. The first transition at that point whose mean Kane energy is 1 eV or more lies 1.47 eV higher.", "Direct absorption that is under 1 per μm, but can still matter in a thick piece, begins at the least direct gap of 4.41 eV.", "Some polarisation reaches 1 per μm at 4.74 eV, and at 5.06 eV all of them do, a spread of 0.32 eV. By axis, it is first reached at 4.74 eV across c and 5.06 eV along c.", "Up to 11 eV, the mean ε₂, smoothed by 0.1 eV, has peaks of 2.1 at 7.2 eV and 1.3 at 9.6 eV.", "Spin–orbit coupling, which is left out, narrows the least direct gap by 0.18 eV, and may move the onsets by as much."]}, "run_times": {"this_property": ["HSE06 single point with band energies (9 atoms, 80 k-points, bands at 3 k-points): 20 s on 16 vCPUs (Intel Xeon).", "r²SCAN single point with independent-particle optics (9 atoms, 5×5×5 k-mesh, 86 bands, k·p interpolation between the k-points): 16 s on 4 vCPUs (AMD EPYC).", "r²SCAN single point with independent-particle optics (9 atoms, 5×5×5 k-mesh, 1 k-point for the optics, 22 empty bands): 5 s on 4 vCPUs (AMD EPYC).", "Together these used 6.7 vCPU-minutes."]}}